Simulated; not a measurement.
{"formula": "Rb2KCrF6", "space_group": "Fm-3m", "property": "Bader charges", "method": {"name": "r²SCAN+U (U = 1 eV on Cr), with Bader's analysis of the density", "program": "our DFT code", "known_error": "In our tests on over 100 crystals, our DFT code's and VASP's mean charges of an element differed by 0.01 e in the median, and by about 0.3 e at most, in perchlorates, where our DFT code's match a calculation with all the electrons."}, "notes": ["A Bader charge is not an oxidation state: in a salt it's usually smaller, and in an alloy it also counts how the atoms share the space.", "Our own script averages the atoms' charges, and gives any maximum of the density on a bond between two like atoms of a non-metal or metalloid to those atoms.", "The remaining notes are on the crystal's structure and ground state.", "In our tests on five chlorides and bromides, the gap in r²SCAN with a U was up to 1.5 eV too narrow. We have tested no fluoride, whose gap may be several eV too narrow.", "r²SCAN+U can choose the wrong magnetic order, or give one to a crystal that really has none."], "caution": "The crystal's structure or ground state is in some doubt; see the notes after the results.", "structure": {"cell": {"a": 8.814}, "sites": [["Rb", "8c", 0.25, 0.25, 0.25], ["K", "4a", 0, 0, 0], ["Cr", "4b", 0.5, 0.5, 0.5], ["F", "24e", 0.2829, 0, 0]], "relaxed_in": "r²SCAN+U (U = 1 eV on Cr)", "starting_structure": "a measured one from the Crystallography Open Database"}, "values": {"mean_charges_e": {"Rb": 0.92, "K": 0.88, "Cr": 2.04, "F": -0.79}, "mean_basin_volumes_Å3": {"Rb": 26.4, "K": 17.2, "Cr": 7.4, "F": 15.6}}, "ground_state": {"method": "r²SCAN+U", "program": "our DFT code", "energy_above_hull_meV_per_atom": 0, "magnetic_order": "ferromagnetic", "kind_of_order_is_decided_in_this_method": false}, "notes_on_the_results": {"notes": ["The remaining notes are on the crystal's structure and ground state.", "The magnetic order is undecided, since the lowest states are too close to rank with confidence."]}, "run_times": {"this_property": ["Our DFT code, r²SCAN+U single point with Bader charges (10 atoms, 6×6×6 k-mesh, spin-polarised): 15 s on 4 vCPUs (AMD EPYC)."]}}